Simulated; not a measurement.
{"formula": "Zr2Ir2In", "space_group": "P4/mbm", "property": "relaxed structure and formation energy", "method": {"name": "r²SCAN", "program": "dft", "known_error": "On alloys and other crystals with few anions or none in our tests, it missed measured formation enthalpies by 0.05 eV per atom and volumes by 1.5% on average. Its competing phases and elements may have used any of our builds. Put on one zero, their energies agreed within 0.13 meV per atom in nine of ten, but about one magnetic run in fifty ended in another state."}, "notes": ["A learned potential took the relaxation's first steps, and DFT finished it. No distortion of lower symmetry was looked for, except any that an order of spins or orbitals brings, so the crystal may be unstable against one.", "The values with spin–orbit coupling rest on a further run, with no atom moved. All the others leave it out.", "The hull is built from a list of measured and predicted phases of these elements, in the same method. Most of those were relaxed by a learned potential and then loosely by DFT, which in a few left the potential's cell as it was.", "In our tests the cohesive energies of 22 transition metals missed by 0.4 eV per atom on average, and a compound carries its elements' errors in proportion.", "The states at the Fermi level are averaged over about 0.1 eV.", "The formation energy is relative to ω-Zr (lower in r²SCAN than its usual form), fcc Ir and tetragonal In.", "Our list of phases has no other structure of this formula, so none was compared."], "structure": {"cell": {"a": 7.703, "c": 3.196}, "sites": [["Zr", "4g", 0.1638, 0.6638, 0], ["Ir", "4h", 0.3672, 0.8672, 0.5], ["In", "2b", 0, 0, 0.5]], "relaxed_in": "r²SCAN", "before_relaxation": {"source": "a calculated one from the Open Quantum Materials Database", "space_group": "P4/mbm", "cell": {"a": 7.725, "c": 3.24}, "sites": [["Zr", "4g", 0.1643, 0.6643, 0], ["Ir", "4h", 0.3681, 0.8681, 0.5], ["In", "2b", 0, 0, 0.5]]}}, "values": {"formation_energy_eV_per_atom": -0.815, "energy_above_hull_meV_per_atom": 13, "cohesive_energy_eV_per_atom": 6.42, "band_gap_eV": 0.0, "states_at_fermi_level_per_eV_per_atom": 0.51, "unenhanced_sommerfeld_coefficient_mJ_per_K2_per_mol_of_atoms": 1.21, "density_g_per_cm3": 11.94, "volume_Å3_per_atom": 18.97, "magnetic_order": "none", "formation_energy_with_spin_orbit_eV_per_atom": -0.805, "band_gap_with_spin_orbit_eV": 0.0, "states_at_fermi_level_with_spin_orbit_per_eV_per_atom": 0.54, "dimensions_of_bonding": 3, "is_polar": false, "nearest_neighbours_Å": {"Zr–Ir": 2.73, "Ir–In": 3.01}, "neighbours": {"Zr": "6 Ir (2 at 2.73 and 4 at 2.80 Å), 2 Zr at 3.20 Å and 4 In at 3.29 Å", "Ir": "6 Zr (2 at 2.73 and 4 at 2.80 Å), 3 Ir (1 at 2.89 and 2 at 3.20 Å) and 2 In at 3.01 Å", "In": "4 Ir at 3.01 Å, 2 In at 3.20 Å and 8 Zr at 3.29 Å"}, "lowest_mixture_of_other_formulas": [{"formula": "ZrIr", "space_group": "Cmcm", "share_of_atoms": 0.4, "formation_energy_eV_per_atom": -0.972, "structure_is_from": "the Materials Project"}, {"formula": "Zr3Ir2In3", "space_group": "P-62m", "share_of_atoms": 0.4, "formation_energy_eV_per_atom": -0.732, "structure_is_from": "OQMD"}, {"formula": "Ir2ZrIn", "space_group": "I4/mmm", "share_of_atoms": 0.2, "formation_energy_eV_per_atom": -0.729, "structure_is_from": "OQMD"}], "energy_above_that_mixture_meV_per_atom": 13}, "notes_on_the_results": {"notes": ["The relaxed crystal is itself among the listed phases, one built by analogy with a form of Zr₂Co₂In.", "No lower state came from starting with parallel or opposed spins."]}, "run_times": {"relaxation_and_ground_state": ["The learned potential PET-MAD, first guess at the structure, which DFT may not use (10 atoms): 10 s on 4 vCPUs (AMD EPYC).", "r²SCAN single point, 8 runs (10 atoms): from 7 s (192 k-points, light settings) to 24 s (192 k-points, spin-polarised, light settings) on 4 vCPUs (AMD EPYC), summing to 1.8 min.", "r²SCAN single point, 3 runs (20 atoms, 96 k-points, spin-polarised, light settings): 11 to 15 s each on 16 vCPUs (AMD EPYC), summing to 38 s.", "r²SCAN relaxation (10 atoms, 192 k-points, 5 steps): 19 s on 4 vCPUs (AMD EPYC).", "r²SCAN single point with band energies (10 atoms, 224 k-points, bands at 138 k-points): 11 s on 16 vCPUs (AMD EPYC).", "r²SCAN single point with density of states (10 atoms, 108 k-points, 864-point k-mesh for the density of states): 16 s on 4 vCPUs (AMD EPYC).", "r²SCAN+SOC single point with density of states (10 atoms, 108 k-points, 864-point k-mesh for the density of states): 21 s on 16 vCPUs (AMD EPYC).", "Together these used 29 vCPU-minutes."]}}